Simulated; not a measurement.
{"formula": "As2Te2S", "space_group": "R-3m", "property": "lattice thermal conductivity", "of": {"temperature_K": 300}, "method": {"name": "the phonons' Boltzmann equation with three-phonon, four-phonon and isotope scattering, and wave-like tunnelling between branches, on forces from r²SCAN+rVV10", "program": "The DFT code, phono3py 4.13 and FourPhonon 1.3, with our own scripts for the force constants", "known_error": "In our tests near 300 K, some in PBEsol, crystals that were too anharmonic for this method or had imaginary modes came out at 0.3 to 4 times the measured value."}, "notes": ["The crystal is taken as perfectly ordered, and any mixing of its elements on one kind of site, as in a solid solution, would usually lower the conductivity, and greatly if their masses differ widely.", "Wavevectors q are in the reciprocal axes of the conventional cell.", "The values leave out spin–orbit coupling.", "The remaining notes are on the crystal's structure and ground state.", "Without spin–orbit coupling, a narrow gap in r²SCAN+rVV10 of a compound of Sb, Te, Hg or Tl can be too wide as well as too narrow.", "With spin–orbit coupling a gap in r²SCAN+rVV10 is usually too narrow, so it needn't be nearer the real one than the gap without."], "caution": "Some of these results are doubtful; see the notes after them.", "values": {"conductivity_W_per_m_K": null}, "structure": {"cell": {"a": 3.903, "c": 29.137}, "sites": [["As", "6c", 0, 0, 0.3868], ["Te", "6c", 0, 0, 0.224], ["S", "3a", 0, 0, 0]], "relaxed_in": "r²SCAN+rVV10", "starting_structure": "a calculated one from the Alexandria database"}, "ground_state": {"method": "r²SCAN+rVV10", "program": "dft", "energy_above_hull_meV_per_atom": 31, "magnetic_order": "none"}, "notes_on_the_results": {"notes": ["The conductivity isn't settled, since at 300 K the calculated widths of its phonons are on average 38.0% of their frequencies, counting none as over 100%, and we trust this perturbation theory only up to 8%. The fitted force constants give no imaginary phonon.", "Much of the heat would pass by tunnelling between modes, which this method overestimates in a crystal of weakly bound layers, chains or molecules. The solution itself came to 0.87 W/(m K), as a mean over directions. That and the figures below may be far off, and count as no values. In our tests, crystals that were too anharmonic mostly came out at 0.4 to 0.9 times their measured conductivities, but CuI at 4 times. The force constants were fitted to the forces in 114 randomly displaced supercells, with Born charges found by perturbation theory with r²SCAN.", "By direction, the solution came to 1.04 W/(m K) in the plane of a and b, and 0.53 along c. The lowest isn't settled, since much of it is tunnelling between modes, which this method overestimates across weakly bound layers or chains.", "The heat capacity is 1.56 MJ/(m³ K). In displacements as large as classical thermal motion's, the cubic forces are 17% of the harmonic ones. The strongest bonds set that figure, which says little of a loosely held atom. Over all the modes, most of which carry little heat, the phonons' widths are on average 38.0% of their frequencies. Four-phonon collisions make 25% of the scattering of those that carry the heat.", "Half of the heat is carried by phonons below 28 cm⁻¹, and nine tenths below 128, in a spectrum that reaches 257. Half is carried by free paths of over 8.7 nm, in modes that hold 0.49% of the heat capacity. Half is carried by phonons that are faster than 2.1 km/s, and half by those that live longer than 6.0 ps. These medians follow whichever modes still carry the heat, so more scattering can raise them.", "By frequency, in steps of 20 cm⁻¹ from zero, the shares of the heat are 29, 35, 13, 5, 4, 2, 2, 2, 1 and 2%, with 4% above 200. By branch, counted from the lowest at each wavevector, the first 6 carry 21, 24, 34, 3, 2 and 2%, and the other 9 together 14%.", "These are the 8 modes with the largest shares of the heat on this mesh of 2,601 wavevectors, each with its number of equivalent wavevectors, its frequency, speed and lifetime, and their joint share: branch 3 at q = (0, 0, 1/3), ×2, 10 cm⁻¹, 2.5 km/s, 150 ps, 7.2%; branch 3 at q = (1/17, 0, 0), ×6, 25 cm⁻¹, 4.1 km/s, 6.9 ps, 4.3%; branch 2 at q = (1/17, 0, 0), ×6, 15 cm⁻¹, 2.4 km/s, 15 ps, 3.2%; branch 3 at q = (1/17, 0, 1/3), ×6, 24 cm⁻¹, 3.9 km/s, 7.2 ps, 3.2%; branch 3 at q = (0, 1/17, 1/3), ×6, 26 cm⁻¹, 4.0 km/s, 6.3 ps, 3.0%; branch 1 at q = (1/17, 0, 0), ×6, 10 cm⁻¹, 1.9 km/s, 16 ps, 2.2%; branch 1 at q = (0, 0, 1/3), ×2, 5 cm⁻¹, 1.4 km/s, 150 ps, 2.2%; branch 2 at q = (0, 0, 1/3), ×2, 5 cm⁻¹, 1.4 km/s, 150 ps, 2.2%. The modes nearest Γ also stand for the longer waves that the mesh misses, so their shares, and those of the lowest frequencies, depend on the mesh. The four-phonon rates are sampled at random, so the lifetime and share of a mode that is scattered mostly that way can be far off.", "It would be 22% higher without four-phonon scattering, the same with one isotope of each element, and the same by relaxation times. Tunnelling between modes gives 53% of it, or 0.46 W/(m K), which is left out of the shares of the heat above. Our own correction for the longest sound waves, which phono3py's mesh samples poorly, gives 6% of the conductivity. In grains of 100 nm, whose walls scatter every phonon, it is 0.79 W/(m K), or 91% as much. Of the heat in those grains, tunnelling aside, half is carried below 31 cm⁻¹ and nine tenths below 152, and the lowest three branches carry 73%. Tunnelling isn't calculated again for the mean values without four-phonon scattering, with one isotope of each element and in grains, but is held at 0.46 W/(m K).", "By the fitted force constants, the lowest optical mode at Γ is 47 cm⁻¹, moving the atoms mostly perpendicular to c, with 52% of its kinetic energy on Te and 48% on As; and the lowest mode of the waves that double the cell, at q = (0, 0, 3/2), is 15 cm⁻¹, moving the atoms mostly perpendicular to c, with 53% of its kinetic energy on Te and 41% on As. Under 40 cm⁻¹ the fit can be off by tens of cm⁻¹, and can hide a weak instability.", "At 300 K its phonons are strongly damped. Heat then also shifts their frequencies, which is left out, and can change the value by a third or more.", "In its harmonic spectrum, by frozen waves, a mode at Γ or on the zone's boundary is too soft, beside the calculation's noise, to be sure of its frequency or that it's real."]}, "run_times": {"this_property": ["Drawing of randomly displaced supercells: 1 s on 4 vCPUs (AMD EPYC).", "r²SCAN+rVV10 single point, 72 runs: from 9 s (30 atoms, 10 k-points) to 25 s (30 atoms, 36 k-points) on 16 vCPUs, summing to 16 min.", "r²SCAN+rVV10 single point, 46 runs: from 20 s (20 atoms, 15 k-points) to 32 s (20 atoms, 18 k-points) on 4 vCPUs (AMD EPYC), summing to 19 min.", "r²SCAN DFPT permittivity and Born charges with their ground state (5 atoms, 242 k-points, 2,700-point k-mesh for the density and further k-points of its own for the field's response): 42 s on 16 vCPUs (AMD EPYC).", "phono3py and FourPhonon, phonon Boltzmann transport with three-phonon scattering and randomly sampled four-phonon processes, after a fit of force constants to given forces (5 atoms, 2,601 three-phonon q-points): 5.0 min on 16 vCPUs (AMD EPYC).", "Together these used 6.9 vCPU-hours."]}}